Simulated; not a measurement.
{"formula": "RbLi2PuCl6", "space_group": "R-3", "property": "Bader charges", "method": {"name": "r²SCAN+U (U = 1 eV on Pu), with Bader's analysis of the density", "program": "our DFT code", "known_error": "In our tests on over 100 crystals, our DFT code's and VASP's mean charges of an element differed by 0.01 e in the median, and by about 0.3 e at most, in perchlorates, where our DFT code's match a calculation with all the electrons."}, "notes": ["A Bader charge is not an oxidation state: in a salt it's usually smaller, and in an alloy it also counts how the atoms share the space.", "Our own script averages the atoms' charges, and gives any maximum of the density on a bond between two like atoms of a non-metal or metalloid to those atoms.", "The values leave out spin–orbit coupling.", "The remaining notes are on the crystal's structure and ground state.", "With spin–orbit coupling a gap in r²SCAN+U is usually too narrow, so it needn't be nearer the real one than the gap without.", "r²SCAN+U can choose the wrong magnetic order, or give one to a crystal that really has none."], "caution": "The crystal's structure or ground state is in some doubt; see the notes after the results.", "structure": {"cell": {"a": 6.685, "c": 23.569}, "sites": [["Rb", "3a", 0, 0, 0], ["Li", "6c", 0, 0, 0.1721], ["Pu", "3b", 0, 0, 0.5], ["Cl", "18f", 0.0008, 0.3477, 0.561]], "relaxed_in": "r²SCAN+U (U = 1 eV on Pu)", "starting_structure": "a calculated one from the Alexandria database"}, "values": {"mean_charges_e": {"Rb": 0.9, "Li": 0.92, "Pu": 2.06, "Cl": -0.8}, "mean_basin_volumes_Å3": {"Rb": 28.4, "Li": 3.8, "Pu": 20.3, "Cl": 33.6}}, "ground_state": {"method": "r²SCAN+U", "program": "our DFT code", "energy_above_hull_meV_per_atom": 34, "magnetic_order": "ferromagnetic", "kind_of_order_is_decided_in_this_method": false}, "notes_on_the_results": {"notes": ["The basins leave out 15% of the cell, where the density is under 0.001 electrons per bohr³.", "The remaining notes are on the crystal's structure and ground state.", "The ground state's moments on plutonium are the spins alone, without the orbital moments that spin–orbit coupling brings. The real moments on plutonium, and their order, may be quite different, or they may vanish.", "The magnetic order is undecided, since the lowest states are too close to rank with confidence.", "An order of the f orbitals strains the crystal by up to 0.5% and shifts atoms by up to 0.01 Å, which is averaged out in the structure that is given."]}, "run_times": {"this_property": ["Our DFT code, r²SCAN+U single point with Bader charges (10 atoms, 144 k-points, spin-polarised): 59 s on 16 vCPUs (Intel Xeon)."]}}